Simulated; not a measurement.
{"formula": "C2H5CuINS", "space_group": "P31c", "property": "relaxed structure and formation energy", "method": {"name": "r²SCAN+rVV10", "program": "dft", "known_error": "On molecular and organic crystals with hydrogen in our tests, none with a Hubbard U, it put 14 formation energies 0.1 eV per atom below their measured enthalpies, and made volumes 5% too small, on average. Its competing phases and elements may have used any of our builds. Put on one zero, their energies agreed within 0.13 meV per atom in nine of ten, but about one magnetic run in fifty ended in another state."}, "notes": ["The values with spin–orbit coupling rest on a further run, with no atom moved. All the others leave it out.", "The hull is built from a list of measured and predicted phases of these elements, in the same method. Most of those were relaxed by a learned potential and then loosely by DFT, which in a few left the potential's cell as it was.", "In our tests the cohesive energies of 22 transition metals missed by 0.4 eV per atom on average, and a compound carries its elements' errors in proportion.", "The formation energy leaves out zero-point energy, which matters with so much hydrogen, and in our tests those of compounds rich in N–H bonds lay 0.06 to 0.19 eV per atom below their measured enthalpies.", "An organic compound can lie far above the hull and still keep, since its bonds change only over high barriers.", "The groups are judged by their atoms' distances, and leave out bonds to metals.", "A label such as H1 counts that element's sites, in the structure's order.", "Our list of phases has no other structure of this formula, so none was compared.", "r²SCAN binds monovalent Cu in halides too weakly against divalent Cu and the metal, by 0.3 to 0.5 eV for each Cu atom in our tests against measurement. So it makes the real CuCl, CuBr and CuI unstable, and halides with less Cu too stable.", "r²SCAN+rVV10 puts Cu's and Ag's filled d levels too high, so such a compound's gap is typically 0.6 to 1.1 eV too narrow, and can close."], "caution": "Some of these results are doubtful; see the notes after them.", "structure": {"cell": {"a": 11.667, "c": 7.95}, "sites": [["N", "6c", 0.0101, 0.2534, 0], ["H", "6c", 0.0737, 0.2379, 0.4873], ["H", "6c", 0.099, 0.2605, -0.0255], ["H", "6c", 0.1181, 0.5596, 0.9544], ["H", "6c", 0.1425, 0.5293, 0.1647], ["H", "6c", 0.2114, 0.4795, 0.9989], ["Cu", "6c", 0.1421, 0.6833, 0.546], ["C", "6c", 0.0025, 0.3598, 1.0303], ["C", "6c", 0.1271, 0.4896, 1.0368], ["S", "6c", 0.1467, 0.4953, 0.5647], ["I", "6c", -0.0133, 0.698, 0.7875]], "relaxed_in": "r²SCAN+rVV10", "before_relaxation": {"source": "a measured one from the Crystallography Open Database", "space_group": "P31c", "cell": {"a": 11.79, "c": 8.151}, "sites": [["N", "6c", 0.0067, 0.2482, 0], ["H", "6c", 0.0641, 0.2373, 0.5003], ["H", "6c", 0.0817, 0.2524, 0.0016], ["H", "6c", 0.1156, 0.5455, 0.9242], ["H", "6c", 0.1408, 0.5228, 0.1069], ["H", "6c", 0.1948, 0.4744, 0.9635], ["Cu", "6c", 0.1365, 0.6834, 0.4982], ["C", "6c", 0.0002, 0.3586, 0.9982], ["C", "6c", 0.1237, 0.4866, 0.9982], ["S", "6c", 0.1472, 0.496, 0.4983], ["I", "6c", 0.0001, 0.7084, 0.7482]]}}, "values": {"formation_energy_eV_per_atom": -0.21, "energy_above_hull_meV_per_atom": 144, "cohesive_energy_eV_per_atom": 3.9, "band_gap_eV": 1.67, "gap_is_direct": true, "least_direct_gap_eV": 1.67, "density_g_per_cm3": 2.82, "volume_Å3_per_atom": 14.2, "magnetic_order": "none", "formation_energy_with_spin_orbit_eV_per_atom": -0.208, "band_gap_with_spin_orbit_eV": 1.6, "least_direct_gap_with_spin_orbit_eV": 1.6, "covalent_groups_of_non_metals_per_formula_unit": {"C2H5NS": 1}, "dimensions_of_bonding": 3, "is_polar": true, "nearest_neighbours_Å": {"N–H": 1.02, "H–C": 1.09, "N–C": 1.31, "C–S": 1.7, "Cu–S": 2.23, "Cu–I": 2.66}, "neighbours": {"N": "2 H at 1.02 Å (119° apart) and 1 C at 1.31 Å", "H1 and H2": "1 N at 1.02 Å, facing 1 I at 2.67 to 2.74 Å (N–H···I 145 to 157°)", "H3, H4 and H5": "1 C at 1.09 Å", "Cu": "2 S at 2.23 Å (109° apart) and 2 I at 2.66 and 2.70 Å [CuS₂I₂ tetrahedron, angles 96 to 118°]", "C1": "1 N at 1.31 Å, 1 C at 1.49 Å (N–C–C 118°) and 1 S at 1.70 Å", "C2": "3 H at 1.09 Å and 1 C at 1.49 Å", "S": "1 C at 1.70 Å and 2 Cu at 2.23 Å", "I": "2 Cu at 2.66 and 2.70 Å (132° apart)"}, "lowest_mixture_of_other_formulas": [{"formula": "NH4I", "space_group": "P4/nmm", "share_of_atoms": 0.545, "formation_energy_eV_per_atom": -0.499, "structure_is_from": "the Materials Project"}, {"formula": "CuS", "space_group": "R-3m", "share_of_atoms": 0.182, "formation_energy_eV_per_atom": -0.291, "structure_is_from": "our own calculations"}, {"formula": "C", "share_of_atoms": 0.159}, {"formula": "CH4", "space_group": "I-43m", "share_of_atoms": 0.114, "formation_energy_eV_per_atom": -0.258, "structure_is_from": "the Materials Project"}], "energy_above_that_mixture_meV_per_atom": 144}, "measured": ["Measured at 296 K: a = 11.790 Å and c = 8.151 Å (Troyano et al., CrystEngComm, 2014; COD 7215283). The relaxed volume is 4.5% smaller. In the measured cell, the relaxed fractional coordinates put the farthest atom 0.48 Å from its measured place.", "Measured: volume 14.87 Å³/atom (296 K, diffraction)."], "notes_on_the_results": {"notes": ["DFT reaches this structure both by itself and after a learned potential has taken the relaxation's first steps. No distortion of lower symmetry was looked for, except any that an order of spins or orbitals brings, so the crystal may be unstable against one.", "The crystal's relaxation moved far from the starting structure.", "Through its 2 S and 2 I, Cu shares corners with 4 Cu (Cu–S/I–Cu 130 to 132°). That count leaves out N and C.", "The formation energy is relative to N₂ molecules, H₂ molecules, fcc Cu, graphite, orthorhombic S₈ and solid I₂.", "The CuS in the mixture lies 8 meV per atom below a measured form, which is in space group P6_3/mmc (COD 9009723).", "No moments survive from a start with parallel spins.", "The band gap is direct, at Γ."]}, "run_times": {"relaxation_and_ground_state": ["The learned potential PET-MAD, first guess at the structure, which DFT may not use (66 atoms): 31 s on 4 vCPUs (AMD EPYC).", "r²SCAN+rVV10 single point, 4 runs (66 atoms): from 11 s (12 k-points) to 23 s (12 k-points, spin-polarised) on 16 vCPUs (AMD EPYC), summing to 71 s.", "r²SCAN+rVV10 relaxation, 2 runs (66 atoms, 12 k-points): 35 s (12 steps) and 40 s (10 steps) on 16 vCPUs (AMD EPYC).", "r²SCAN+rVV10 single point with band energies, 2 runs (66 atoms, 12 k-points): 13 s (bands at 3 k-points) and 39 s (bands at 34 k-points) on 16 vCPUs (AMD EPYC).", "r²SCAN+rVV10+SOC single point with band energies (66 atoms, 12 k-points, bands at 8 k-points): 65 s on 16 vCPUs (AMD EPYC).", "Together these used 72 vCPU-minutes."]}}